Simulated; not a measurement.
{"formula": "Y2NiRuZn", "space_group": "Imm2", "property": "optical response and colour of a metal", "method": {"name": "r²SCAN", "program": "dft", "known_error": "In our tests on 21 metals, its reflectance near 633 nm missed the measured one by 4 percentage points in the median, but by 19 to 28 in copper, TiN and AuAl₂, and in an earlier test by 38 in VN."}, "notes": ["The spectrum is that of independent particles, without local fields or spin–orbit coupling. The free electrons' damping isn't calculated, but taken as 0.1 eV. The transitions between bands are smeared by 0.1 eV, and their lifetimes, which would smooth peaks and dips, are left out.", "A reflectance is a flat surface's at normal incidence, and the colour is that of its mirror reflection in daylight. They and ε are means over polarisations. The film is free-standing and has that mean ε, and the sunlight is AM1.5G. The sphere is far smaller than the wavelength, and a value for a range is a mean over photon energy. The dip is the lowest clear local minimum from 390 to 750 nm, and its place is only rough.", "The lowest plasmon is taken as the first energy at which ε₁ rises through zero with an ε₂ under 2, or under 5 if that zero is sharp. The strongest peak of energy loss can lie far higher. Over 8 eV ε₁ often grazes zero, so the plasmon can be many eV wide, and another zero could have counted. Its energy hasn't been tested against measurement."], "structure": {"cell": {"a": 4.118, "b": 8.27, "c": 5.604}, "sites": [["Y", "4d", 0, 0.2938, 0], ["Ni", "2a", 0, 0, 0.2585], ["Ru", "2a", 0, 0, 0.7038], ["Zn", "2b", 0, 0.5, 0.494]], "relaxed_in": "r²SCAN", "starting_structure": "a calculated one from the Open Quantum Materials Database"}, "values": {"unscreened_plasma_energy_of_free_electrons_eV": 3.51, "least_unscreened_plasma_energy_over_polarisations_eV": 3.14, "polarisation_of_plasmon_and_onset": "along a", "lowest_plasmon_eV": 13.05, "interband_onset_eV": null, "reflectance_percent": {"450 nm": 56, "550 nm": 50, "633 nm": 50, "650 nm": 51}, "permittivity_at_633_nm": {"ε1": 3.2, "ε2": 18}, "dip_in_reflectance": {"wavelength_nm": 580, "reflectance_percent": 49}, "interband_ε2": {"0.5 eV": 65, "0.75 eV": 51, "1 eV": 35, "1.25 eV": 27, "1.5 eV": 20, "2 eV": 18, "3 eV": 16, "5 eV": 5.7}, "colour_CIELAB": {"L*": 77, "a*": 1, "b*": -5, "C*": 5}, "sunlight_absorbed_by_an_opaque_piece_percent": 42, "daylight_through_a_10_nm_film_percent": 23, "width_of_hyperbolic_range_eV": 0.0, "absorption_of_a_small_sphere_in_water_um2_per_um3": {"400 to 700 nm": 13, "700 to 1350 nm": 5.6}, "mean_interband_ε2_from_800_to_2500_nm": 39}, "ground_state": {"method": "r²SCAN", "program": "dft", "energy_above_hull_meV_per_atom": 0, "magnetic_order": "none"}, "notes_on_the_results": {"notes": ["The free electrons' plasma energy is 3.51 eV (4.1 along a, 3.1 along b and 3.2 along c). The plasmon is given for light polarised along a, where the crystal conducts best. That polarisation's ε₁ first rises through zero at 2.04 eV, but with an ε₂ of 13 that is too damped to count as a plasmon. The lowest zero that is sharp, or has little loss, is the plasmon at 13.05 eV.", "Up to 8 eV, the mean ε₂ of the transitions between bands has a local peak of 65 at 0.5 eV. For light polarised along a, the ε₂ of the transitions between bands is already over 1 at 0.3 eV, the lowest energy that is looked at, so no onset is given. A clear window, in which it stays under 1 just above the plasmon, is looked for only where the plasmon lies under 5 eV.", "At 633 nm, by axis, ε is −2.3 + 13i along a, 7.8 + 18i along b and 4.1 + 22i along c. Depending on the polarisation, it reflects 50% along a, 47% along b and 53% along c, a contrast of 5 points by the unrounded values.", "The absorption of a small sphere of it in water has no strong, clear peak between 0.5 and 5 eV, but rises to 93 μm² per μm³ by 5 eV. The sphere's plasmon needs ε₁ near −3.5 and a small ε₂.", "From 0.36 eV to 2.04 eV, ε₁ is negative for one polarisation and positive for another, and that is the widest of several such stretches. But to count as hyperbolic it has to be larger in size than ε₂ in both, and no such range is 0.05 eV wide. Within that stretch it comes nearest at 1.84 eV, where ε is −5.7 + 14i along a, 6.9 + 17i along b and 3.8 + 22i along c."]}, "run_times": {"this_property": ["r²SCAN single point with independent-particle optics (5 atoms, 768 k-points, 49 empty bands, k·p interpolation between the k-points): 9.9 min on 4 vCPUs (AMD EPYC)."]}}